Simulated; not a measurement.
{"formula": "In4Sn3O12", "space_group": "P-1", "property": "band gap under pressure", "method": {"name": "r²SCAN, from cells of slightly less and more volume with the shape and atoms relaxed, at 0 K", "program": "dft", "known_error": "In our tests of r²SCAN on nine mostly stiff crystals without moments, the gap's dE/d ln V was on average 1.0 eV from the measured one and its dE/dP 7 meV per GPa, though a soft crystal's error per GPa can be many times that."}, "notes": ["The slopes leave out spin–orbit coupling, which can change them.", "The remaining notes are on the crystal's structure and ground state.", "The gap of an oxide of Zn, Cd, In or tetravalent Sn in r²SCAN is often half the real one."], "structure": {"cell": {"a": 6.175, "b": 6.278, "c": 12.513, "alpha": 99.46, "beta": 99.6, "gamma": 99.27}, "sites": [["In", "2i", 0.105, 0.1345, 0.4068], ["In", "2i", 0.185, 0.3931, 0.6838], ["In", "2i", 0.2025, 0.396, 0.1857], ["In", "2i", 0.3623, 0.6845, 0.9484], ["Sn", "2i", 0.1017, 0.1415, 0.9087], ["Sn", "2i", 0.3588, 0.6758, 0.4486], ["Sn", "2i", 0.4942, 0.9945, 0.7473], ["O", "2i", 0.0745, 0.4132, 0.8415], ["O", "2i", 0.0869, 0.8368, 0.9626], ["O", "2i", 0.0904, 0.8188, 0.4601], ["O", "2i", 0.0952, 0.4228, 0.3424], ["O", "2i", 0.1818, 0.0452, 0.1999], ["O", "2i", 0.1816, 0.0555, 0.7039], ["O", "2i", 0.311, 0.4089, 0.0374], ["O", "2i", 0.3298, 0.4268, 0.5434], ["O", "2i", 0.4075, 0.7004, 0.2895], ["O", "2i", 0.4161, 0.6826, 0.7795], ["O", "2i", 0.4309, 0.1012, 0.9031], ["O", "2i", 0.4545, 0.1117, 0.4111]], "relaxed_in": "r²SCAN", "starting_structure": "a calculated one from the Materials Project"}, "values": {"gap_slope_with_pressure_meV_per_GPa": 44.7, "gap_slope_with_log_volume_eV": -8.09, "least_direct_gap_slope_with_log_volume_eV": -8.57, "hydrostatic_bulk_modulus_GPa": 181}, "ground_state": {"method": "r²SCAN", "program": "dft", "energy_above_hull_meV_per_atom": 39, "band_gap_eV": 1.79, "band_gap_with_spin_orbit_eV": 1.8, "magnetic_order": "none"}, "notes_on_the_results": {"notes": ["With 2% less and more volume (steps of 0.02 in ln V), and the shape and atoms relaxed, the pressure changes by +3.79 and −3.46 GPa, which is a bulk modulus of 181 GPa. Each 1% of volume changes a by 0.26%, b by 0.35% and c by 0.39%, and the angles too.", "The r²SCAN gap changes by +161 meV when squeezed and by −163 meV when stretched, so dE/d ln V is −8.09 eV and dE/dP is 44.7 meV per GPa.", "The least direct gap changes by +172 meV when squeezed and by −171 meV when stretched, so its dE/d ln V is −8.57 eV and its dE/dP is 47.3 meV per GPa."]}, "run_times": {"this_property": ["r²SCAN relaxation in a fixed cell, 9 runs (38 atoms, 100 k-points): from 65 s (3 steps) to 99 s (5 steps) on 16 vCPUs (AMD EPYC), summing to 13 min.", "r²SCAN single point with band energies, 3 runs (38 atoms, 24 k-points, bands at 62 k-points): 25 to 29 s each on 16 vCPUs (AMD EPYC), summing to 83 s.", "Together these used 3.7 vCPU-hours."]}}